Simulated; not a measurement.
{"formula": "NaZnCl3", "space_group": "C2/c", "property": "electric field gradients and quadrupole couplings", "method": {"name": "r²SCAN+rVV10", "program": "dft", "known_error": "In our tests on 74 crystals, 83 quadrupole couplings of various elements lay typically 10% from the measured ones, and within 25% four times in five, though small ones can be far off."}, "notes": ["The gradients are for atoms at rest. Vzz is the tensor's principal value of largest size. A coupling is the size of eQVzz/h, for the isotope's tabulated quadrupole moment Q (Stone, IAEA, INDC(NDS)-0833, 2021). A site's number counts its element's sites in the structure's order.", "The remaining notes are on the crystal's structure and ground state.", "The gap of a halide in r²SCAN+rVV10 is typically 25 to 35% too narrow, by our tests."], "caution": "Some of these results are doubtful; see the notes after them.", "values": {"sites": {"Na1": {"Vzz_1e21_V_per_m2": -0.26, "asymmetry": 0.58, "isotope": "23Na", "quadrupole_coupling_size_MHz": 0.642, "highest_NQR_line_MHz": 0.338}, "Na2": {"Vzz_1e21_V_per_m2": -0.65, "asymmetry": 0.27, "isotope": "23Na", "quadrupole_coupling_size_MHz": 1.63, "highest_NQR_line_MHz": 0.827}, "Zn": {"Vzz_1e21_V_per_m2": -3.18, "asymmetry": 0.57, "isotope": "67Zn", "quadrupole_coupling_size_MHz": 9.38, "highest_NQR_line_MHz": 2.66}, "Cl1": {"Vzz_1e21_V_per_m2": 11.2, "asymmetry": 0.11, "Vzz_axis": "towards a neighbouring Zn", "isotope": "35Cl", "quadrupole_coupling_size_MHz": 22.0, "highest_NQR_line_MHz": 11.0}, "Cl2": {"Vzz_1e21_V_per_m2": 12.5, "asymmetry": 0.25, "Vzz_axis": "towards a neighbouring Zn", "isotope": "35Cl", "quadrupole_coupling_size_MHz": 24.8, "highest_NQR_line_MHz": 12.5}, "Cl3": {"Vzz_1e21_V_per_m2": -11.7, "asymmetry": 0.83, "Vzz_axis": "at 89° to its shortest bond (to Zn)", "isotope": "35Cl", "quadrupole_coupling_size_MHz": 23.2, "highest_NQR_line_MHz": 12.9}}}, "structure": {"cell": {"a": 13.899, "b": 11.838, "c": 6.718, "beta": 115.52}, "sites": [["Na", "4e", 0, 0.1015, 0.25], ["Na", "4e", 0, 0.7475, 0.25], ["Zn", "8f", 0.204, 0.4164, 0.1497], ["Cl", "8f", 0.1176, 0.0781, 0.6932], ["Cl", "8f", 0.1311, 0.2562, 0.1911], ["Cl", "8f", 0.1388, 0.4323, 0.7691]], "relaxed_in": "r²SCAN+rVV10", "starting_structure": "a calculated one from the Alexandria database"}, "ground_state": {"method": "r²SCAN+rVV10", "program": "dft", "energy_above_hull_meV_per_atom": 32, "magnetic_order": "none"}, "notes_on_the_results": {"notes": ["By Löwdin's projections, Cl1's p orbital along the axis of Vzz holds 1.81 electrons, and the two across it 1.95 each on average; Cl2's p orbital along the axis of Vzz holds 1.80 electrons, and the two across it 1.96 each on average; Cl3's p orbital along the axis of Vzz holds 1.98 electrons, and the two across it 1.85 each on average. These counts move charge from anions to cations, so they compare only between sites with like neighbours, and to about 0.03 electron. In our tests an imbalance of under 0.2 electron followed the gradient poorly.", "Where the asymmetry is near 1, Vzz's sign and axis say little."]}, "run_times": {"this_property": ["r²SCAN+rVV10 single point with electric field gradients (20 atoms, 90 k-points): 19 s on 16 vCPUs (Intel Xeon).", "r²SCAN+rVV10 single point (20 atoms, 90 k-points): 11 s on 16 vCPUs (AMD EPYC).", "Together these used 8.0 vCPU-minutes."]}}